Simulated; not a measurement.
{"formula": "Mg2SeS", "space_group": "P3m1", "property": "point defect", "of": {"defect": "Mg vacancy", "site": ["Mg", "1a", 0, 0, 0]}, "method": {"name": "r²SCAN supercell at one k-point, searched from several starting structures in PBEsol, corrected for its size, and set against HSE06's band edges", "program": "VASP 6.6.1, with our DFT code for the band edges and the permittivity, and pydefect 0.10.1 for the correction", "known_error": "This sort of defect wasn't checked systematically, but donors' levels deeper than 0.1 eV were 0.4 eV from measured ones on average, and anion vacancies' 0.6 eV, and localised holes were up to 0.8 eV too deep; formation energies were 0.5 eV off for Schottky and Frenkel pairs, nearly all in halides, and a like calculation of neutral oxygen vacancies was 0.8 eV off."}, "notes": ["Aligned by the mean electrostatic potential, HSE06's valence-band top lies 0.37 eV below r²SCAN's, and its conduction-band bottom 0.04 eV below r²SCAN's, whose gap is 3.52 eV with the supercell's settings. Unless it is said below, a deep level stays put while those edges move, so its depth changes by that edge's shift.", "The remaining notes are on the crystal's structure and ground state.", "The gap in r²SCAN is typically 20 to 30% too narrow, by our tests."], "caution": "Some of these results are doubtful; see the notes after them.", "structure": {"cell": {"a": 4.123, "c": 6.64}, "sites": [["Mg", "1a", 0, 0, 0], ["Mg", "1b", "1/3", "2/3", 0.4769], ["Se", "1a", 0, 0, 0.6111], ["S", "1b", "1/3", "2/3", 0.1073]], "relaxed_in": "r²SCAN", "starting_structure": "a calculated one from the Open Quantum Materials Database"}, "values": {"host_band_gap_eV": 3.86, "stable_charges": null, "transition_levels": [{"charges": "0/-1", "above_valence_band_eV": null, "below_conduction_band_eV": null}, {"charges": "-1/-2", "above_valence_band_eV": 2.15, "below_conduction_band_eV": 1.71, "kind": "hole localised at the defect"}], "formation_energy_with_fermi_level_at_valence_band_top_eV": {"+2": 1.59, "0": null, "-1": 3.79, "-2": 5.93}, "formation_energy_with_fermi_level_in_mid_gap_eV": 1.86, "growth_for_these_energies": {"favours_the_defect": "most", "chemical_potentials_from_elements_at_0_K_eV": {"Mg": -2.91}, "in_equilibrium_with": ["the phases into which the crystal would decompose, in its place", "solid MgSe from the Materials Project", "solid MgSe₂ from the Materials Project"]}, "opposite_growth": {"chemical_potentials_from_elements_at_0_K_eV": {"Mg": 0.0}, "in_equilibrium_with": ["the phases into which the crystal would decompose, in its place", "elemental Mg"], "adds_to_formation_energy_eV": 2.91}, "unpaired_electrons": {"-1": 1, "-2": 0}, "capture_of_a_carrier": {"charge_before": -1, "captures": "electron", "zero_phonon_line_eV": 1.71, "relaxation_energy_eV": 0.55, "mean_phonon_energy_meV": 35, "huang_rhys_factor": 16.0, "classical_barrier_to_nonradiative_capture_eV": 0.61, "emission_peak_if_radiative_eV": 1.16, "emission_width_at_300_K_eV": 0.43}}, "ground_state": {"method": "r²SCAN", "program": "our DFT code", "energy_above_hull_meV_per_atom": 21, "magnetic_order": "none"}, "notes_on_the_results": {"notes": ["Charges from +4 to −2 were calculated, in a supercell of 48 atoms whose images lie 10.6 Å apart. There, at one mean-value k-point, away from Γ, VASP relaxed 45 defect structures with PBEsol, and then, with r²SCAN, the best at each charge that the defect held. A relaxation stops, often at its first step in the second functional, once it is predicted to gain under 4 meV more in the first or 8 meV in the second, and that gain is counted. One that runs out of steps may have up to 50 meV left. The size correction (after Kumagai and Oba) uses a static permittivity of 6.4 to 7.0 by axis. Of two sites it is on the one that is lowest at a charge of −2, by 0.01 eV in PBEsol. Its other charges were started only there, and on another site its levels may differ.", "The level (0/−1) isn't given: a further hole may well be held like the one before it, but this method can't show how deeply. At the level (−1/−2) the hole is localised on a single Se (one with 3 Mg neighbours). Its energy is taken from the orbital that it empties, in the distorted cell with that orbital filled, since r²SCAN would spread it out, and moves with the valence-band top from r²SCAN to HSE06.", "At a charge of −2, its 3 nearest S (at first 2.48 Å away) move about 0.15 Å outwards, and its nearest Se (at first 2.58 Å away) moves by under 0.05 Å on average. At a charge of +2, one Se atom nearby moves 3.0 Å, into the empty site, and then has 3 S at 2.50 Å. At a charge of −1 the defect has the localised hole. 82% of its orbital is on one Se. The Se's 3 bonds to Mg, of 2.48 Å, lengthen by 0.11 Å. The Se moves 0.24 Å relative to those neighbours.", "These energies put the crystal 21 meV per atom above its competing phases of other formulas, which is within the functional's error, so it is taken as level with them, which narrows the chemical potentials' range or fixes them.", "At a charge of −1 the defect can capture an electron from the conduction-band bottom, which frees 1.71 eV. The atoms then move, by 3.0 amu^½ Å in mass-weighted distance, and give 0.55 eV to phonons, so the emission peaks at 1.16 eV. Of that relaxation, 0.15 eV is the correction for the cell's size, mostly for the ions' polarisation beyond it. The motion and its forces are only those within the cell. By the forces that set off that motion, the phonons' mean energy is 35 meV, and so the Huang–Rhys factor is 16. That makes the band 0.33 eV wide at half its height in the cold, and 0.43 eV at 300 K. The two states' parabolas cross 0.61 eV up, which is the classical barrier to capture without light. Any error in HSE06's gap passes into these energies. Stiff modes rule the phonons' mean energy, so the Huang–Rhys factor is a lower bound. In our tests in GaN, this method's emission peaks were 0.15 to 0.9 eV too low.", "At a charge of +4, +2 and 0 at least one starting structure didn't settle, or rearranged the whole cell, and is left out. At a charge of 0 or above, the vacancy's holes can bond the anions around it in many ways. So further starting structures brought those anions together, or moved one towards the empty site. The most promising new structures, if any, were also relaxed in r²SCAN, and count where it finds them clearly lower. A still lower one isn't ruled out.", "These further numbers aren't settled. A state at a charge of 0 isn't counted, since this method can't put a further, loosely held hole on the same footing as the trapped first one. If it is counted, then by r²SCAN's own states, at +4, +3, +2, +1, 0, −1 and −2, without the trapped one, the metastable (0/−1) lies 0.77 eV above the valence-band top, and (+2/−1) lies 0.92 eV above the valence-band top.", "Whether a charge more positive than 0 is stable isn't known, since that turns on an energy that this method can't give.", "These numbers aren't settled, and are only for information. The charges that came out stable are +2, −1 and −2. With the Fermi level at the valence-band top, the formation energy came out at 2.63 eV at a charge of +4, 1.88 eV at +3, 2.80 eV at +1 and 3.54 eV or less at 0. A bound isn't a run's energy, but that of the next charge with a weakly bound carrier added. Counted from the valence-band top, the runs put the level (+2/−1) at 0.73 eV.", "With the Fermi level less than 0.89 eV below the conduction-band bottom its energy is below zero, so it would form until it had pushed the Fermi level back.", "At a charge of +2 it has in effect become Se on Mg's site beside a vacancy of Se. No barrier to that change was calculated, so a plain vacancy may persist, with other levels. Only the nearest neighbours are listed, so longer bonds may be left out. HSE06 often makes so wide a gap too narrow, by a few tenths of an eV or, in the widest, by over 2 eV, so levels may lie further from one edge or both than is given, and one just inside the true gap may be missed. The edges' error also passes into the formation energies of charged states, and of those with a shallow or localised carrier."]}, "run_times": {"this_property": ["Our DFT code, r²SCAN single point (4 atoms, 144 k-points): 3 s on 4 vCPUs (AMD EPYC).", "Our DFT code, HSE06 single point with band energies (4 atoms, 75 k-points, bands at 1 k-point): 10 s on 16 vCPUs (AMD EPYC).", "Our DFT code, r²SCAN single point with band energies (4 atoms, 240 k-points, bands at 4 k-points): 6 s on 4 vCPUs (AMD EPYC).", "Our DFT code, r²SCAN DFPT Γ-point phonons, permittivity and Born charges with their ground state (4 atoms, 144 k-points, further k-points of its own for the field's response): 18 s on 4 vCPUs (AMD EPYC).", "pydefect, finite-size charge corrections, 51 runs: 2 to 5 s each on 4 vCPUs (AMD EPYC), summing to 2.0 min.", "Its runs, timed or not, include those on the perfect crystal, and any on an element, but not those behind its hull of competing phases."]}}